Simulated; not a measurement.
{"formula": "Sc2NiAl8", "space_group": "P4/mmm", "property": "surface energy and work function", "of": {"face": "(1 1 3)", "termination": "2 Al, with ScAl at 0.13 Å beneath it as cut"}, "method": {"name": "r²SCAN on a slab", "program": "dft", "known_error": "In our r²SCAN tests, work functions were 0.2 eV too low on average and up to 0.7 (37 faces of 16 crystals), and five elements' mean surface energies within 21% of measurement; compounds' are untested."}, "notes": ["The slab has no spin, so any moment that Ni would take up at the face is left out.", "The surface stress is rough: in our test on one face of a metal, it went from 0.8 to 1.9 N/m with the mesh and the thickness.", "The cut breaks 19.9 Al–Al (2.64 to 2.91 Å), 15.0 Sc–Al (2.87 to 2.91 Å) and 5.0 Ni–Al (2.44 Å) bonds per nm², for the two new faces together.", "The slab is bare and stoichiometric. A learned potential (PET-OMat) chose its cut and starting positions, from which r²SCAN relaxed it. A reconstruction may have been missed, and no other thickness was tried."], "structure": {"cell": {"a": 4.111, "c": 10.694}, "sites": [["Sc", "2g", 0, 0, 0.311], ["Ni", "1a", 0, 0, 0], ["Al", "2e", 0, 0.5, 0.5], ["Al", "2h", 0.5, 0.5, 0.3071], ["Al", "4i", 0, 0.5, 0.1233]], "relaxed_in": "r²SCAN", "starting_structure": "a calculated one from the Alexandria database", "slab": {"atoms": 55, "thickness_A": 11.3, "surface_cell": {"a": 5.81, "b": 14.1, "gamma": 78.1}}}, "values": {"surface_energy_J_per_m2": 1.39, "work_function_eV": 4.44, "tensile_surface_stress_averaged_over_directions_N_per_m": 2.1, "outer_atoms_move_out_from_slab_middle_A": {"Al": 0.08}}, "ground_state": {"method": "r²SCAN", "program": "dft", "energy_above_hull_meV_per_atom": 4, "magnetic_order": "none"}, "run_times": {"this_property": ["The learned potential PET-OMat, first guess at the structure, which DFT may not use (11 atoms): 8 s on 4 vCPUs (Intel Xeon).", "The learned potential PET-OMat, screening and relaxations of candidate slabs, 3 runs (at most 112 atoms): from 22 s (1 face) to 3.7 min (13 faces) on 16 vCPUs, summing to 4.6 min.", "r²SCAN relaxation in a fixed cell, 3 runs (cell with vacuum, 4 steps): from 5 s (11 atoms, 81 k-points) to 92 s (55 atoms, 21 k-points) on 16 vCPUs, summing to 2.2 min.", "r²SCAN relaxation in a fixed cell (22 atoms, 49 k-points, cell with vacuum, 4 steps): 74 s on 4 vCPUs (Intel Xeon 6975P-C).", "r²SCAN single point, 3 runs: from 11 s (11 atoms, 1,372 k-points) to 1.7 min (55 atoms, 40 k-points, cell with vacuum) on 16 vCPUs, summing to 2.3 min.", "r²SCAN single point (11 atoms, 1,160 k-points): 4 s on one H100 GPU.", "r²SCAN single point, 4 runs: from 27 s (11 atoms, 196 k-points, cell with vacuum) to 75 s (22 atoms, 100 k-points, cell with vacuum) on 4 vCPUs (Intel Xeon), summing to 3.1 min.", "Together these used 2.7 vCPU-hours and 4 s of an H100.", "These runs were for 4 cuts of its faces together."]}}